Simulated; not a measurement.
{"fragment": "MoO2(CH3)Br", "formula": "MoCH3O2Br", "face": "Mo(110)", "about": "Part of a network of reactions for the thermal atomic layer deposition of Mo on itself. The slab was cut from the crystal at rev-vdW-DF2's lattice (a = 3.149 Å), and is 6.7 Å thick, with its lowest 50% of atoms held. In rev-vdW-DF2's tests of this slab with Cl, CO and an adatom, a finer k-mesh than the energies' moved an energy of adsorption by up to 0.03 eV (1.5%), a wider cell (where the site was the same) by 0.02 eV (0.8%), and more held layers by 0.02 eV (0.9%), where the percentages are of those energies' mean size. ", "method": "Plane-wave PAW DFT. rev-vdW-DF2 made the structures and vibrations, from starts that learned potentials proposed, and r²SCAN+rVV10, optB88-vdW and RPBE are single points on those structures. optB88-vdW is close kin to rev-vdW-DF2, so their agreement shows little, and RPBE has no dispersion, so it binds large fragments too weakly. A star marks what is adsorbed. Each fragment is alone in its cell on a clean face, where a film that grows is crowded and rough. Energies are electronic, with no zero-point energy unless they say so. The slab is Mo64, with its lowest 32 atoms held, in a cell of 1.12 nm² by 25 Å, with a dipole correction. Its k-mesh is 2×2 shifted for structures and 3×3 for energies, which are extrapolated from a Gaussian smearing of 0.2 eV. Each energy had a search for lower electronic states. rev-vdW-DF2's also tested for a magnet, and the other methods have spin only where it found one. Free molecules and solids were relaxed in rev-vdW-DF2 too, in cells and meshes of their own, and each method has one cutoff for them and the slab. Atoms count as bonded within 1.22 times the sum of their covalent radii plus 0.1 Å, and hollows of different stacking aren't told apart. Wavenumbers are with the slab held still, so by the reduced mass the stretch of a bond to one of its atoms is too low, by up to about half where that atom is much the lighter.", "search": "The learned potential PET-MAD relaxed 112 starts, which were made by docking it at random sites. It then tried 96 changes to the lowest. Another learned potential relaxed 144 more starts. DFT relaxed 5 of the proposed structures.", "known_errors": ["Against 9 binding energies of H, O and small molecules on Ru, Rh and Ir, derived from measurements, the mean absolute error was 0.33 eV (29% of the mean size) in rev-vdW-DF2, 0.49 (43%) in r²SCAN+rVV10, 0.33 (29%) in optB88-vdW and 0.29 (25%) in RPBE. In rev-vdW-DF2, all of them were too strong. RPBE's error is mostly that of NH₃ and two alkanes, which it binds too weakly or not at all. In rev-vdW-DF2, 7 differences between them of over 0.2 eV (0.61 on average) were 25% off, and 100% had the right sign. So rev-vdW-DF2 missed our pass mark (0.2 eV and 25%, with differences under 50% off and 85% right in sign). Trends between faces are barely tested. No measured case had a halogen, a precursor or a large ligand, or was on Mo or a compound.", "In all 26 whole reactions that were checked against tabulated enthalpies (of metal halides, carbonyls and RuO₄), all four methods put the way from the gaseous precursor to the film too far uphill, by a mean 1.6 to 1.9 eV a molecule (47% to 57% of the mean size). Their spread doesn't show this error, and how it's shared among the steps is unknown.", "A random 75 early fragments were searched again, about three times as hard and from another seed. In rev-vdW-DF2 that found a state over 0.1 eV lower (3% of a mean formation energy) in 6 of them, by at most 0.8 eV. The larger ones among them had had about 50 to 65 starts on PET-MAD, where later ones have 112."], "first_starts_that_became_something_else_on_PET-MAD": {"MoO2(CH3)* + Br*": 45, "MoO(CH3)Br* + O*": 8, "MoO2Br* + CH3*": 5, "MoO(CH3)* + Br* + O*": 4, "others": 2}, "formation_energy_eV": {"reaction": "Mo(solid) + HBr(g) + CH4(g) + 2 H2O(g) → MoO2(CH3)Br* + 3 H2(g)", "rev-vdW-DF2": -3.85, "r²SCAN+rVV10": -4.22, "optB88-vdW": -4.07, "RPBE": -1.98, "range": "2.24 eV, 63% of their mean size (0.37 eV without RPBE)", "signs": "agree"}, "in_rev-vdW-DF2": {"bonded": "Mo to 4 Mo; Br to 3 Mo; C to 1 Mo; H to 1 Mo; O to 3 Mo (×2)", "bonds_to_the_slab_Å": {"Mo1–Mo(s)": [2.48, 2.56, 2.65, 2.95], "Br2–Mo(s)": [2.81, 2.88, 2.91], "C3–Mo(s)": [2.54], "H6–Mo(s)": [2.13], "O7–Mo(s)": [2.11, 2.13, 2.13], "O8–Mo(s)": [2.09, 2.11, 2.18]}, "own_bonds_Å": {"Mo1–Br2": 2.65, "Mo1–C3": 2.17, "C3–H4": 1.1, "C3–H5": 1.11, "C3–H6": 1.15, "Mo1–O7": 2.24, "Mo1–O8": 2.12}, "bader_charge_e": -2.29, "bader_charges_e": {"Mo1": 0.88, "Br2": -0.52, "C3": -0.42, "H4": 0.02, "H5": 0.01, "H6": -0.06, "O7": -1.11, "O8": -1.1}, "work_function_eV": {"clean": 4.84, "with_it": 4.35}, "d_band_centre_of_the_bonded_atoms_when_clean_eV": -0.21, "largest_move_of_a_slab_atom_Å": 0.24, "wavenumbers_cm-1": "46 93 107 141 157 201 206 245 301 317 329 356 447 449 458 469 582 661 1229 1275 1379 2444 2860 3010", "poses_and_their_eV_above_it_on_the_structures_mesh": [["Mo to 4 Mo; Br to 3 Mo; C to 2 Mo; H to 1 Mo; O to 3 Mo; O to 2 Mo", -0.03], ["Mo to 4 Mo; Br to 3 Mo; C to 1 Mo; H to 1 Mo; O to 3 Mo (×2)", 0.0], ["Mo to 4 Mo; Br to 3 Mo; O to 3 Mo; O to 2 Mo", 0.06], ["Mo to 4 Mo; Br to 3 Mo; C to 1 Mo; O to 2 Mo; O to 3 Mo", 0.12]], "structure_Å": "Mo1 0.00 0.00 1.88; Br2 2.56 0.43 2.39; C3 -1.01 1.75 2.68; H4 -0.38 2.56 3.06; H5 -1.56 1.26 3.51; H6 -1.86 2.29 2.13; O7 0.52 -2.12 1.39; O8 -2.02 -0.46 1.40; Mo(s) -0.77 -1.33 -0.07; Mo(s) -1.59 1.34 0.24; Mo(s) 2.01 -1.26 0.13; Mo(s) 1.12 1.41 0.06; Mo(s) 3.84 1.30 0.05; Mo(s) 0.25 -3.79 0.10; Mo(s) -3.46 -1.20 0.08"}, "run_times": ["a search for a fragment's poses with the learned potential PET-MAD (72 atoms): 469 s on 16 vCPUs (AMD EPYC).", "relaxations with a learned potential, and not DFT (72 atoms): 38 s on one shared H100.", "rev-vdW-DF2 relaxation of a slab, 6 runs (64 to 72 atoms): 29 to 748 s each on 16 vCPUs (AMD EPYC, Intel Xeon).", "rev-vdW-DF2 single point on a slab, with a search for lower electronic states, 4 runs (64 to 72 atoms): 20 to 385 s each on 16 vCPUs (AMD EPYC).", "r²SCAN+rVV10 single point on a slab, with a search for lower electronic states, 2 runs (64 to 72 atoms): 166 to 247 s each on 16 vCPUs (AMD EPYC).", "optB88-vdW single point on a slab, with a search for lower electronic states, 2 runs (64 to 72 atoms): 41 to 64 s each on 16 vCPUs (AMD EPYC).", "RPBE single point on a slab, with a search for lower electronic states, 2 runs (64 to 72 atoms): 45 to 49 s each on 16 vCPUs (AMD EPYC).", "rev-vdW-DF2 force constants of an adsorbate by finite differences in the DFT code, 2 runs (72 atoms): 439 to 634 s each on 16 vCPUs (AMD EPYC)."]}